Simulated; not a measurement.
{"formula": "CsMo4O4(P3O10)(P2O7)2", "space_group": "P-1", "property": "electric field gradients and quadrupole couplings", "method": {"name": "r²SCAN+U (U = 2.7 eV on Mo)", "program": "dft", "known_error": "In our tests on 74 crystals, none a known magnet or with a U, 83 quadrupole couplings lay typically 10% from the measured ones, but small ones can be far off, and in four salts with nearly degenerate d orbitals Fe's Mössbauer splittings were mostly 1.6 to 3 times too large."}, "notes": ["The gradients are for atoms at rest. Vzz is the tensor's principal value of largest size. A coupling is the size of eQVzz/h, for the isotope's tabulated quadrupole moment Q (Stone, IAEA, INDC(NDS)-0833, 2021). A site's number counts its element's sites in the structure's order.", "The gradients are those of the magnetic state, whose order, uneven filling of the orbitals or slight distortion can give a site a gradient or an asymmetry that the structure's symmetry forbids. Where it makes a site's atoms differ, the largest is given. An NQR line leaves out the hyperfine field of that order, which would split it.", "The remaining notes are on the crystal's structure and ground state.", "The gap in r²SCAN+U may be too narrow, but a U on Mo or W can also open a gap in a crystal that is really a metal.", "r²SCAN+U can choose the wrong magnetic order, or give one to a crystal that really has none.", "A U can give moments to a compound with one d electron that really has none, as it does the metal SrVO₃, and VO₂, whose ions really pair."], "caution": "Some of these results are doubtful; see the notes after them.", "values": {"sites": {"Cs": {"Vzz_1e21_V_per_m2": -5.31, "asymmetry": 0.96, "isotope": "133Cs", "quadrupole_coupling_size_MHz": 0.44, "highest_NQR_line_MHz": 0.085}, "Mo1": {"Vzz_1e21_V_per_m2": 4.94, "asymmetry": 0.19, "isotope": "95Mo", "quadrupole_coupling_size_MHz": 2.63, "highest_NQR_line_MHz": 0.783}, "Mo2": {"Vzz_1e21_V_per_m2": 4.44, "asymmetry": 0.35, "isotope": "95Mo", "quadrupole_coupling_size_MHz": 2.36, "highest_NQR_line_MHz": 0.693}, "Mo3": {"Vzz_1e21_V_per_m2": -3.18, "asymmetry": 0.69, "isotope": "95Mo", "quadrupole_coupling_size_MHz": 1.69, "highest_NQR_line_MHz": 0.47}, "Mo4": {"Vzz_1e21_V_per_m2": -3.28, "asymmetry": 0.29, "isotope": "95Mo", "quadrupole_coupling_size_MHz": 1.75, "highest_NQR_line_MHz": 0.515}, "P1": {"Vzz_1e21_V_per_m2": -6.35, "asymmetry": 0.45}, "P2": {"Vzz_1e21_V_per_m2": 5.17, "asymmetry": 0.13}, "P3": {"Vzz_1e21_V_per_m2": 4.39, "asymmetry": 0.28}, "P4": {"Vzz_1e21_V_per_m2": 5.08, "asymmetry": 0.31}, "P5": {"Vzz_1e21_V_per_m2": 5.64, "asymmetry": 0.24}, "P6": {"Vzz_1e21_V_per_m2": 4.44, "asymmetry": 0.12}, "P7": {"Vzz_1e21_V_per_m2": 4.67, "asymmetry": 0.4}, "O1": {"Vzz_1e21_V_per_m2": 13.9, "asymmetry": 0.31, "Vzz_axis": "at 23° to its shortest bond (to P)", "isotope": "17O", "quadrupole_coupling_size_MHz": 8.61, "highest_NQR_line_MHz": 2.54}, "O2": {"Vzz_1e21_V_per_m2": 10.0, "asymmetry": 0.44, "Vzz_axis": "at 13° to its shortest bond (to P)", "isotope": "17O", "quadrupole_coupling_size_MHz": 6.2, "highest_NQR_line_MHz": 1.8}, "O3": {"Vzz_1e21_V_per_m2": 10.2, "asymmetry": 0.23, "Vzz_axis": "at 12° to its shortest bond (to P)", "isotope": "17O", "quadrupole_coupling_size_MHz": 6.31, "highest_NQR_line_MHz": 1.88}, "O4": {"Vzz_1e21_V_per_m2": 8.95, "asymmetry": 0.05, "Vzz_axis": "towards a neighbouring P", "isotope": "17O", "quadrupole_coupling_size_MHz": 5.54, "highest_NQR_line_MHz": 1.66}, "O5": {"Vzz_1e21_V_per_m2": -5.33, "asymmetry": 0.1, "Vzz_axis": "towards a neighbouring Mo", "isotope": "17O", "quadrupole_coupling_size_MHz": 3.3, "highest_NQR_line_MHz": 0.989}, "O6": {"Vzz_1e21_V_per_m2": 13.1, "asymmetry": 0.5, "Vzz_axis": "at 27° to its shortest bond (to P)", "isotope": "17O", "quadrupole_coupling_size_MHz": 8.12, "highest_NQR_line_MHz": 2.33}, "O7": {"Vzz_1e21_V_per_m2": -4.87, "asymmetry": 0.16, "Vzz_axis": "towards a neighbouring Mo", "isotope": "17O", "quadrupole_coupling_size_MHz": 3.01, "highest_NQR_line_MHz": 0.9}, "O8": {"Vzz_1e21_V_per_m2": 10.6, "asymmetry": 0.41, "Vzz_axis": "towards a neighbouring P", "isotope": "17O", "quadrupole_coupling_size_MHz": 6.54, "highest_NQR_line_MHz": 1.9}, "O9": {"Vzz_1e21_V_per_m2": 11.3, "asymmetry": 0.04, "Vzz_axis": "towards a neighbouring P", "isotope": "17O", "quadrupole_coupling_size_MHz": 6.99, "highest_NQR_line_MHz": 2.1}, "O10": {"Vzz_1e21_V_per_m2": 8.85, "asymmetry": 0.18, "Vzz_axis": "towards a neighbouring P", "isotope": "17O", "quadrupole_coupling_size_MHz": 5.48, "highest_NQR_line_MHz": 1.63}, "O11": {"Vzz_1e21_V_per_m2": 11.2, "asymmetry": 0.19, "Vzz_axis": "towards a neighbouring P", "isotope": "17O", "quadrupole_coupling_size_MHz": 6.96, "highest_NQR_line_MHz": 2.07}, "O12": {"Vzz_1e21_V_per_m2": 11.3, "asymmetry": 0.17, "Vzz_axis": "towards a neighbouring P", "isotope": "17O", "quadrupole_coupling_size_MHz": 7.0, "highest_NQR_line_MHz": 2.09}, "O13": {"Vzz_1e21_V_per_m2": 10.2, "asymmetry": 0.2, "Vzz_axis": "towards a neighbouring P", "isotope": "17O", "quadrupole_coupling_size_MHz": 6.34, "highest_NQR_line_MHz": 1.89}, "O14": {"Vzz_1e21_V_per_m2": 10.5, "asymmetry": 0.29, "Vzz_axis": "towards a neighbouring P", "isotope": "17O", "quadrupole_coupling_size_MHz": 6.48, "highest_NQR_line_MHz": 1.91}, "O15": {"Vzz_1e21_V_per_m2": 9.88, "asymmetry": 0.42, "Vzz_axis": "at 14° to its shortest bond (to P)", "isotope": "17O", "quadrupole_coupling_size_MHz": 6.11, "highest_NQR_line_MHz": 1.78}, "O16": {"Vzz_1e21_V_per_m2": 10.0, "asymmetry": 0.33, "Vzz_axis": "at 14° to its shortest bond (to P)", "isotope": "17O", "quadrupole_coupling_size_MHz": 6.19, "highest_NQR_line_MHz": 1.82}, "O17": {"Vzz_1e21_V_per_m2": 10.6, "asymmetry": 0.27, "Vzz_axis": "towards a neighbouring P", "isotope": "17O", "quadrupole_coupling_size_MHz": 6.54, "highest_NQR_line_MHz": 1.94}, "O18": {"Vzz_1e21_V_per_m2": 10.7, "asymmetry": 0.25, "Vzz_axis": "towards a neighbouring P", "isotope": "17O", "quadrupole_coupling_size_MHz": 6.64, "highest_NQR_line_MHz": 1.97}, "O19": {"Vzz_1e21_V_per_m2": -5.34, "asymmetry": 0.08, "Vzz_axis": "towards a neighbouring Mo", "isotope": "17O", "quadrupole_coupling_size_MHz": 3.31, "highest_NQR_line_MHz": 0.991}, "O20": {"Vzz_1e21_V_per_m2": 12.9, "asymmetry": 0.53, "Vzz_axis": "at 27° to its shortest bond (to P)", "isotope": "17O", "quadrupole_coupling_size_MHz": 8.0, "highest_NQR_line_MHz": 2.29}, "O21": {"Vzz_1e21_V_per_m2": -5.32, "asymmetry": 0.12, "Vzz_axis": "towards a neighbouring Mo", "isotope": "17O", "quadrupole_coupling_size_MHz": 3.29, "highest_NQR_line_MHz": 0.985}, "O22": {"Vzz_1e21_V_per_m2": 10.5, "asymmetry": 0.29, "Vzz_axis": "towards a neighbouring P", "isotope": "17O", "quadrupole_coupling_size_MHz": 6.48, "highest_NQR_line_MHz": 1.91}, "O23": {"Vzz_1e21_V_per_m2": 13.2, "asymmetry": 0.42, "Vzz_axis": "at 25° to its shortest bond (to P)", "isotope": "17O", "quadrupole_coupling_size_MHz": 8.15, "highest_NQR_line_MHz": 2.37}, "O24": {"Vzz_1e21_V_per_m2": 10.0, "asymmetry": 0.31, "Vzz_axis": "at 15° to its shortest bond (to P)", "isotope": "17O", "quadrupole_coupling_size_MHz": 6.19, "highest_NQR_line_MHz": 1.82}, "O25": {"Vzz_1e21_V_per_m2": 10.8, "asymmetry": 0.11, "Vzz_axis": "towards a neighbouring P", "isotope": "17O", "quadrupole_coupling_size_MHz": 6.71, "highest_NQR_line_MHz": 2.01}, "O26": {"Vzz_1e21_V_per_m2": 9.87, "asymmetry": 0.36, "Vzz_axis": "at 15° to its shortest bond (to P)", "isotope": "17O", "quadrupole_coupling_size_MHz": 6.11, "highest_NQR_line_MHz": 1.79}, "O27": {"Vzz_1e21_V_per_m2": 9.47, "asymmetry": 0.07, "Vzz_axis": "towards a neighbouring P", "isotope": "17O", "quadrupole_coupling_size_MHz": 5.86, "highest_NQR_line_MHz": 1.76}, "O28": {"Vzz_1e21_V_per_m2": 9.37, "asymmetry": 0.07, "Vzz_axis": "towards a neighbouring P", "isotope": "17O", "quadrupole_coupling_size_MHz": 5.8, "highest_NQR_line_MHz": 1.74}}}, "structure": {"cell": {"a": 9.525, "b": 10.787, "c": 12.585, "alpha": 94.43, "beta": 102.72, "gamma": 103.69}, "sites": [["Cs", "2i", 0.019, 0.217, 0.2665], ["Mo", "2i", 0.2546, 0.4837, 0.6193], ["Mo", "2i", 0.2703, 0.4825, 0.1021], ["Mo", "2i", 0.2716, 0.0201, 0.5922], ["Mo", "2i", 0.2734, 0.0086, 0.0949], ["P", "2i", 0.0421, 0.5868, 0.2532], ["P", "2i", 0.0575, 0.689, 0.0444], ["P", "2i", 0.0884, 0.699, 0.4746], ["P", "2i", 0.3735, 0.0557, 0.8588], ["P", "2i", 0.3874, 0.0695, 0.3614], ["P", "2i", 0.4237, 0.2849, 0.757], ["P", "2i", 0.4545, 0.2842, 0.2364], ["O", "2i", 0.0035, 0.6683, 0.1558], ["O", "2i", 0.0794, 0.3315, 0.5389], ["O", "2i", 0.0838, 0.3316, 0.0465], ["O", "2i", 0.0966, 0.4936, 0.7244], ["O", "2i", 0.1173, 0.0658, 0.5958], ["O", "2i", 0.1197, 0.6993, 0.3541], ["O", "2i", 0.1338, 0.0778, 0.0946], ["O", "2i", 0.145, 0.5925, 0.0255], ["O", "2i", 0.1497, 0.8248, 0.0552], ["O", "2i", 0.1504, 0.5147, 0.2308], ["O", "2i", 0.1612, 0.8311, 0.5362], ["O", "2i", 0.1529, 0.5964, 0.526], ["O", "2i", 0.2729, 0.0108, 0.934], ["O", "2i", 0.285, 0.0567, 0.4389], ["O", "2i", 0.3038, 0.9711, 0.7471], ["O", "2i", 0.3081, 0.9805, 0.2538], ["O", "2i", 0.3225, 0.3735, 0.7342], ["O", "2i", 0.3533, 0.3735, 0.212], ["O", "2i", 0.3515, 0.4548, 0.0027], ["O", "2i", 0.358, 0.1985, 0.8415], ["O", "2i", 0.3664, 0.4569, 0.5416], ["O", "2i", 0.3824, 0.6448, 0.721], ["O", "2i", 0.3993, 0.2151, 0.3337], ["O", "2i", 0.418, 0.1932, 0.6563], ["O", "2i", 0.416, 0.6453, 0.1878], ["O", "2i", 0.4345, 0.1808, 0.1413], ["O", "2i", 0.4599, 0.9441, 0.5908], ["O", "2i", 0.4645, 0.9356, 0.0976]], "relaxed_in": "r²SCAN+U (U = 2.7 eV on Mo)", "starting_structure": "a calculated one from the Materials Project"}, "ground_state": {"method": "r²SCAN+U", "program": "dft", "energy_above_hull_meV_per_atom": 0, "magnetic_order": "antiferromagnetic", "kind_of_order_is_decided_in_this_method": false}, "notes_on_the_results": {"notes": ["By Löwdin's projections, O1's p orbital along the axis of Vzz holds 1.47 electrons, and the two across it 1.81 each on average; O23's p orbital along the axis of Vzz holds 1.48 electrons, and the two across it 1.80 each on average; O6's p orbital along the axis of Vzz holds 1.47 electrons, and the two across it 1.80 each on average. These counts move charge from anions to cations, so they compare only between sites with like neighbours, and to about 0.03 electron. In our tests such counts followed large changes of a gradient, but not always those of about 10%.", "Where the asymmetry is near 1, Vzz's sign and axis say little.", "The remaining notes are on the crystal's structure and ground state.", "The magnetic order is undecided, since the lowest states are too close to rank with confidence.", "The gap depends on the order: in r²SCAN+U and on the same k-points, another state, with a net moment of 1.0 μB per formula unit, has a gap that is 0.06 eV narrower.", "The electrons with a U may settle in several states, and this is the lowest that a search found in this cell."]}, "run_times": {"this_property": ["r²SCAN+U single point with electric field gradients (80 atoms, 40 k-points, spin-polarised): 20 min on 16 vCPUs (Intel Xeon).", "r²SCAN+U single point (80 atoms, 40 k-points, spin-polarised): 28 min on 16 vCPUs (Intel Xeon).", "Together these used 13 vCPU-hours."]}}